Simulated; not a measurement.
{"formula": "Mg3FeO4", "space_group": "C2/m", "property": "magnetic ground state among collinear orders", "method": {"name": "r²SCAN+U (U = 2.5 eV on Fe)", "program": "dft", "known_error": "On oxides and halides with a U in our tests, it told rightly whether a magnet has a net moment or is an antiferromagnet in 158 of 184, missed measured ordered moments by 0.3 μB on average, and gave an order to 10 of 11 that really have none. Its competing phases and elements may have used any of our builds. Put on one zero, their energies agreed within 0.13 meV per atom in nine of ten, but about one magnetic run in fifty ended in another state."}, "notes": ["The moments are spins alone, and a site's is that within a sphere whose radius is about 0.4 of its atom's shortest bond.", "A label such as O1 counts that element's sites, in the structure's order.", "In our tests on oxides, the gap in r²SCAN with a U missed measured ones by 0.5 eV on average, and was about as often too wide as too narrow.", "With a U, an order of the d orbitals can distort a crystal far more than it really does."], "caution": "Some of these results are doubtful; see the notes after them.", "values": {"magnetic_order": "antiferromagnetic", "kind_of_order_is_decided_in_this_method": true, "net_moment_μB_per_formula_unit": 0.0, "site_moments_μB": {"Fe": [3.42, -3.42], "O1": [0.03, -0.03]}, "list_of_orders": [{"order": "the ground state's order (spins opposed in all of the Fe–Fe pairs at 2.99 Å, none at 5.22 Å and half at 5.98 Å)", "energy_meV_per_magnetic_atom": -12.1}, {"order": "spins opposed in all of the Fe–Fe pairs at 2.99 Å, half at 5.22 Å and half at 5.98 Å", "energy_meV_per_magnetic_atom": -11.1}, {"order": "spins opposed in all of the Fe–Fe pairs at 2.99 Å, all at 5.22 Å and none at 5.98 Å", "energy_meV_per_magnetic_atom": -9.8}, {"order": "spins opposed in half of the Fe–Fe pairs at 2.99 Å, half at 5.22 Å and all at 5.98 Å", "energy_meV_per_magnetic_atom": -8.0}, {"order": "parallel spins", "energy_meV_per_magnetic_atom": 0}]}, "structure": {"cell": {"a": 5.986, "b": 8.556, "c": 2.986, "beta": 91.38}, "sites": [["Mg", "2a", 0, 0, 0], ["Mg", "4f", 0.25, 0.25, 0.5], ["Fe", "2b", 0, 0.5, 0], ["O", "4g", 0, 0.2435, 0], ["O", "4i", 0.2446, 0, 0.518]], "relaxed_in": "r²SCAN+U (U = 2.5 eV on Fe)", "starting_structure": "a calculated one from the Alexandria database"}, "ground_state": {"method": "r²SCAN+U", "program": "dft", "energy_above_hull_meV_per_atom": 13}, "notes_on_the_results": {"notes": ["By their coarse meshes of k-points, the list's energies can be several meV off.", "The crystal's relaxation began in space group Cmmm with 8 atoms in the primitive cell, and didn't keep that symmetry.", "The lowest calculated mixture of competing phases rests on the fitted energy of Fe, with which that metal's compounds are usually off by 0.1 eV for each of its atoms, and seldom by over 0.3. Alloys and other metal-rich compounds of Fe are left out in r²SCAN+U, and one of them might lower the mixture.", "Spins are opposed in all of the Fe–Fe pairs at 2.99 Å. The spins form alternating (001) layers, 3.0 Å apart.", "This is the lowest state found from nine collinear starts. The list's distances and energies, per Fe, are from rougher runs with fewer k-points, on the structure relaxed from parallel spins. With the two compared states relaxed and with the full k-points, this state lies 12.3 meV per Fe below parallel spins. The list leaves out further states, from −7.1 up.", "The electrons with a U may settle in several states, and this is the lowest that a search found in this cell. The orbitals with a U have less symmetry than the starting structure, and the atoms were free to follow. A run that starts from free atoms' orbitals, with high parallel spins, ends instead in another insulating state. That lies 3 meV per atom above the lowest state that a search of the orbitals finds, with both on a starting guess that a learned potential had relaxed and DFT hadn't."]}}